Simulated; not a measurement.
{"formula": "LaCoF7", "space_group": "P2_1/c", "property": "refractive index and optical absorption", "method": {"name": "r²SCAN+U by independent particles, moved to HSE06's gap, without excitons, local fields, phonons or spin–orbit coupling", "program": "dft", "known_error": "We have no test on magnets, and in our tests on 54 other crystals with direct gaps over 1.2 eV, it missed the refractive index measured below the gap by 3% on average."}, "notes": ["In a magnet one shift for all transitions is crude, and those within an ion's own shell, which colour many such crystals, are missing. r²SCAN+U misplaces the f levels of La, so the transitions from or to them are unreliable.", "The onsets share the error of HSE06's gap. In our tests on 44 magnetic insulators of 3d metals, HSE06 missed the measured gap, mostly an edge of absorption, by 0.7 eV on average, and was usually too wide.", "The remaining notes are on the crystal's structure and ground state.", "In our tests on five chlorides and bromides, the gap in r²SCAN with a U was up to 1.5 eV too narrow. We have tested no fluoride, whose gap may be several eV too narrow.", "r²SCAN+U can choose the wrong magnetic order, or give one to a crystal that really has none."], "caution": "The crystal's structure or ground state is in some doubt; see the notes after the results.", "structure": {"cell": {"a": 9.088, "b": 5.31, "c": 12.185, "beta": 119.12}, "sites": [["La", "4e", 0.1911, 0.2363, 0.2614], ["Co", "4e", 0.2775, 0.7428, 0.0418], ["F", "4e", 0.041, 0.6392, 0.7223], ["F", "4e", 0.0536, 0.7368, 0.9552], ["F", "4e", 0.2702, 0.5678, 0.1646], ["F", "4e", 0.2706, 0.0248, 0.1183], ["F", "4e", 0.2863, 0.0412, 0.4667], ["F", "4e", 0.2896, 0.5801, 0.4221], ["F", "4e", 0.5014, 0.7364, 0.1318]], "relaxed_in": "r²SCAN+U (U = 2.3 eV on Co)", "starting_structure": "a guess, made by putting other elements into another crystal's structure, and relaxing or resizing it with learned potentials"}, "values": {"refractive_index_at_long_wavelengths": 1.68, "electronic_permittivity": 2.81, "refractive_index_at_589_nm": 1.72, "refractive_index_at_589_nm_by_polarisation": {"along b": 1.7, "at 14° from c": 1.71, "at 15° from a": 1.74}, "birefringence_at_long_wavelengths": 0.028, "birefringence_at_589_nm": 0.032, "abbe_number": 22, "onset_of_direct_absorption_at_1_per_μm_eV": 3.79, "onset_above_band_gap_eV": 0.06, "onset_of_direct_absorption_at_10_per_μm_eV": 4.64, "direct_absorption_at_589_nm_per_μm": 0, "efficiency_of_an_ideal_solar_cell_0.5_μm_thick_by_direct_absorption_percent": 0.2}, "ground_state": {"method": "r²SCAN+U", "program": "dft", "energy_above_hull_meV_per_atom": 0, "magnetic_order": "antiferromagnetic", "kind_of_order_is_decided_in_this_method": false}, "notes_on_the_results": {"notes": ["Every transition is moved up by 1.58 eV, which makes the least direct gap 3.74 eV, as in HSE06. That is also its band gap, to within 0.02 eV.", "The transition across r²SCAN+U's least direct gap, at Γ, is forbidden or nearly so: its Kane energy 2|p|²/m is under 0.01 eV. No transition at that point up to 3.0 eV higher has a mean Kane energy of 1 eV.", "Some polarisation reaches 1 per μm at 3.77 eV, and at 4.11 eV all of them do, a spread of 0.34 eV. The first polarisation lies at 8° from c and the last along b, 90° apart. In between, the strongest absorption falls back to 0.00 per μm, at 4.01 eV.", "Up to 11 eV, the mean ε₂, smoothed by 0.1 eV, has peaks of 2.7 at 5.7 eV, 4.2 at 7.4 eV, 3.6 at 8.2 eV and 0.68 at 9.3 eV.", "The remaining notes are on the crystal's structure and ground state.", "The magnetic order is undecided, since the lowest states are too close to rank with confidence.", "The gap depends on the order: in r²SCAN+U and on the same k-points, another state, with a net moment of 0.5 μB per formula unit, has a gap that is 0.11 eV narrower."]}, "run_times": {"this_property": ["HSE06 single point with band energies (36 atoms, 18 k-points, bands at 6 k-points, spin-polarised): 1.9 min on 32 vCPUs (Intel Xeon).", "r²SCAN+U single point with independent-particle optics (36 atoms, 72 k-points, 331 bands, k·p interpolation between the k-points, spin-polarised): 4.0 min on 16 vCPUs (AMD EPYC).", "r²SCAN+U single point with independent-particle optics (36 atoms, 72 k-points, 1 k-point for the optics, 120 empty bands, spin-polarised): 5.2 min on 16 vCPUs (AMD EPYC).", "Together these used 3.5 vCPU-hours."]}}